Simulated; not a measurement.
{"material": "amorphous Sb₂₁Se₇₉", "family": "selector and phase-change alloys", "design": {"base": "Se", "second": "Sb", "second_percent": 21, "third": null, "third_percent": 0, "fourth": null, "fourth_percent": 0}, "nominal_atomic_percent": {"Sb": 21.0, "Se": 79.0}, "method": "One cell of this glass. A learned potential (a NEP) made a melt of about 100 atoms at 1400 K. The DFT code then cooled it on r²SCAN+rVV10's own forces, from 1200 to 300 K at 14 K/ps under 0.3 GPa, at Γ, with large-core PAW datasets, a cutoff of 300 eV, a smearing of 0.15 eV, steps of 10 fs and a loose convergence of the electrons. It then relaxed the atoms and the volume at 0 K, with its usual datasets. One cell's values scatter about the glass's. The load was chosen to bring six trial glasses near their measured densities when a learned potential cooled them. So fast a quench leaves more disorder than a real glass has, and the composition may really crystallise or unmix. The DFT code calculated the cells in r²SCAN+rVV10 at Γ, without spin. A cell counts as relaxed if no force is over 0.15 eV/Å. A learned potential proposes how the ions follow a strain or a field, and directions in which it slides are pinned. That can leave one cell's modulus a fifth too high. The moduli are Voigt's averages, an upper bound. Neighbours are counted within 0.4 Å of the sum of their covalent radii but not across four-membered rings, and their means are over the atoms. The mean bond length averages each kind of bond's median. The formation energy is from the elements' crystals, in the same build and at the same cutoff but on their own k-meshes, with no correction. The electrons' responses are plain r²SCAN's. ε∞ and the Born charges are by perturbation theory, on a shifted 2×2×2 mesh. The spectrum is the DFT code's, of independent electrons on a 2×2×2 mesh, with the empty bands raised by HSE06's shift. Tauc's line is fitted where α is 100,000 to 400,000 per cm. The index is at 1550 nm, from that spectrum alone. The index leaves out the defects' absorption, below the Tauc gap or under 0.25 eV in r²SCAN. From that cut up to the foot of the range of Tauc's fit, or to 0.2 eV above the cut if that is higher, ε₂ is capped by a curve of Tauc's form, (1 − cut/E)², which is scaled to meet the spectrum there, so that ε₂ falls to zero with no step. That shape is a choice. The cut, and the share of ε₂ that the cap keeps, are the whole glass's. A nearly gapless cell's index can be a fifth from the others'. In plain r²SCAN this cell's gap is 1.22 eV at Γ, but 1.08 eV on the spectrum's mesh, so a gap at Γ overstates its band gap.", "check_against_measurements": "None of these values has been checked against measurements.", "atoms_in_the_cell": {"Sb": 22, "Se": 81}, "density_g_per_cm3": 4.645, "youngs_modulus_gpa": null, "mean_coordination": 2.252, "mean_bond_length_angstrom": 2.518, "formation_energy_ev_per_atom": -0.047, "static_dielectric_constant": 14.35, "refractive_index": 2.884, "tauc_gap_ev": 1.437, "bulk_modulus_gpa": null, "shear_modulus_gpa": null, "electronic_dielectric_constant": 8.443, "hse06_gap_between_levels_at_gamma_ev": 1.729, "failures": [], "structure_relaxed_by_dft": {"cubic_cell_side_angstrom": 14.804, "positions_angstrom": {"Sb": [[2.091, 2.844, 14.118], [14.187, 6.458, 10.066], [6.361, 11.34, 5.462], [6.408, 9.924, 8.874], [1.25, 14.169, 9.372], [2.785, 6.44, 11.575], [4.588, 1.135, 8.494], [12.99, 11.701, 3.356], [9.334, 13.78, 6.562], [5.178, 0.128, 4.872], [0.617, 0.673, 2.432], [12.979, 12.714, 7.511], [9.42, 8.106, 10.965], [2.131, 9.384, 8.66], [13.236, 10.415, 11.213], [13.539, 4.11, 3.117], [6.305, 4.267, 11.814], [1.214, 14.082, 5.599], [4.99, 14.431, 12.438], [6.409, 3.738, 3.878], [14.589, 8.869, 5.705], [1.105, 13.913, 13.087]], "Se": [[5.038, 4.012, 14.066], [12.668, 4.599, 13.516], [10.903, 8.755, 3.503], [4.303, 1.741, 11.04], [4.09, 4.515, 4.734], [2.759, 12.733, 11.583], [6.982, 9.302, 3.939], [4.22, 9.144, 10.145], [14.624, 1.825, 0.255], [7.323, 3.007, 6.268], [7.658, 0.333, 8.172], [8.511, 11.938, 1.218], [11.188, 4.503, 8.22], [13.075, 1.259, 12.134], [14.152, 0.232, 7.677], [7.707, 10.058, 11.119], [1.094, 8.857, 13.802], [0.653, 1.349, 11.608], [6.71, 6.888, 12.042], [13.845, 12.823, 10.544], [4.075, 9.939, 13.713], [2.167, 2.123, 8.151], [8.287, 6.567, 9.147], [4.062, 7.56, 5.569], [3.166, 9.652, 6.257], [11.696, 6.907, 2.347], [0.492, 10.917, 4.278], [13.55, 1.678, 3.93], [10.859, 13.584, 8.663], [11.957, 8.777, 5.616], [0.72, 7.219, 3.904], [8.996, 1.566, 3.772], [13.951, 13.408, 1.635], [10.628, 2.404, 5.269], [11.347, 3.15, 0.125], [1.584, 6.813, 8.567], [6.682, 1.126, 14.064], [5.477, 3.483, 7.658], [6.408, 7.846, 5.691], [0.883, 9.47, 11.492], [10.194, 13.122, 2.382], [7.246, 13.69, 9.999], [0.416, 5.105, 4.889], [5.446, 12.298, 9.411], [3.662, 10.834, 2.306], [9.099, 3.748, 14.756], [8.479, 1.201, 12.534], [13.417, 5.145, 7.917], [9.914, 6.383, 7.49], [6.907, 7.744, 14.221], [1.965, 3.642, 1.841], [11.635, 4.662, 11.477], [3.294, 13.531, 3.877], [10.509, 9.841, 9.316], [3.692, 5.98, 14.032], [9.52, 12.54, 12.398], [0.782, 4.769, 11.519], [3.639, 5.196, 2.509], [12.002, 2.362, 10.496], [2.305, 1.684, 5.845], [0.687, 10.802, 0.158], [9.794, 11.083, 14.234], [4.46, 5.039, 10.186], [3.184, 0.344, 14.389], [8.667, 5.431, 1.516], [12.565, 8.681, 14.098], [9.914, 0.589, 1.832], [10.217, 14.641, 13.285], [4.235, 8.958, 1.061], [5.524, 1.573, 2.762], [9.039, 7.4, 0.27], [2.504, 12.838, 7.442], [8.563, 11.314, 6.877], [12.772, 9.288, 8.889], [13.012, 10.909, 14.698], [11.24, 4.484, 4.402], [4.905, 12.564, 1.098], [12.21, 13.503, 5.086], [5.934, 11.328, 14.218], [7.129, 13.345, 4.067], [13.593, 7.605, 1.141]]}}, "notes_on_the_results": {"why_null": "Values of youngs_modulus_gpa, bulk_modulus_gpa and shear_modulus_gpa that aren't known to be sound are left out."}, "run_times": ["melt and quench on a learned NEP in LAMMPS, and an anneal on PET-MAD-S 1.6, of which only 4 hot melts are used here, 6 runs (97 to 104 atoms): 848 to 948 s each on 4 vCPUs (AMD EPYC).", "r²SCAN+rVV10 dynamics in the DFT code, for one of a quench's four stages, 16 runs (97 to 104 atoms): 2,321 to 7,985 s each on 16 vCPUs (AMD EPYC, Intel Xeon).", "r²SCAN+rVV10 relaxation, 4 runs (97 to 104 atoms): 176 to 842 s each on 8 vCPUs (Intel Xeon).", "r²SCAN+rVV10 elastic constants in the DFT code, with the ions' moves proposed by the learned potential PET-MAD-S 1.6, 4 runs (97 to 104 atoms): 171 to 510 s each on 16 vCPUs (AMD EPYC, Intel Xeon).", "r²SCAN optical spectrum and HSE06 levels in the DFT code, 4 runs (97 to 104 atoms): 176 to 381 s each on 16 vCPUs (Intel Xeon).", "r²SCAN response to a field in the DFT code, 4 runs (97 to 104 atoms): 479 to 2,306 s each on 16 vCPUs (Intel Xeon).", "r²SCAN+rVV10 force constants in the DFT code, along moves proposed by the learned potential PET-MAD-S 1.6, 4 runs (97 to 104 atoms): 194 to 1,966 s each on 16 vCPUs (AMD EPYC, Intel Xeon)."]}